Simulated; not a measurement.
{"formula": "BaGa2TiO6", "space_group": "C2/c", "property": "relaxed structure and formation energy", "method": {"name": "r²SCAN", "program": "dft", "known_error": "On oxides and halides in our tests, it missed measured formation enthalpies by 0.07 eV per atom and volumes by 1% on average. Its competing phases and elements may have used any of our builds. Put on one zero, their energies agreed within 0.13 meV per atom in nine of ten, but about one magnetic run in fifty ended in another state."}, "notes": ["A learned potential took the relaxation's first steps, and DFT finished it. No distortion of lower symmetry was looked for, except any that an order of spins or orbitals brings, so the crystal may be unstable against one.", "The hull is built from a list of measured and predicted phases of these elements, in the same method. Most of those were relaxed by a learned potential and then loosely by DFT, which in a few left the potential's cell as it was.", "In our tests the cohesive energies of 22 transition metals missed by 0.4 eV per atom on average, and a compound carries its elements' errors in proportion.", "A label such as O1 counts that element's sites, in the structure's order.", "The formation energy is relative to bcc Ba, α-Ga, ω-Ti (lower in r²SCAN than its usual form) and O₂ molecules.", "Our list of phases has no other structure of this formula, so none was compared.", "In a wide-gap oxide of Ti, V, Nb, Ta, Mo or W, the gap in r²SCAN is typically 0 to 15% below the measured edge of absorption, by our tests."], "structure": {"cell": {"a": 11.454, "b": 9.607, "c": 6.612, "beta": 120.86}, "sites": [["Ba", "4e", 0, 0.1937, 0.25], ["Ga", "8f", 0.2049, 0.4463, 0.1604], ["Ti", "4e", 0, 0.8104, 0.25], ["O", "8f", 0.106, 0.2878, 0.0109], ["O", "8f", 0.1075, 0.0823, 0.6868], ["O", "8f", 0.1755, 0.4382, 0.4147]], "relaxed_in": "r²SCAN", "before_relaxation": {"source": "a calculated one from the Alexandria database", "space_group": "C2/c", "cell": {"a": 11.657, "b": 9.77, "c": 6.673, "beta": 120.85}, "sites": [["Ba", "4e", 0, 0.195, 0.25], ["Ga", "8f", 0.2067, 0.4455, 0.1606], ["Ti", "4e", 0, 0.8079, 0.25], ["O", "8f", 0.1042, 0.2901, 0.0103], ["O", "8f", 0.107, 0.0861, 0.6871], ["O", "8f", 0.1783, 0.4374, 0.4171]]}}, "values": {"formation_energy_eV_per_atom": -2.616, "energy_above_hull_meV_per_atom": 132, "cohesive_energy_eV_per_atom": 5.56, "band_gap_eV": 3.63, "gap_is_direct": false, "least_direct_gap_eV": 3.75, "density_g_per_cm3": 4.47, "volume_Å3_per_atom": 15.61, "magnetic_order": "none", "dimensions_of_bonding": 3, "is_polar": false, "nearest_neighbours_Å": {"Ti–O": 1.79, "Ga–O": 1.85, "Ba–O": 2.6}, "neighbours": {"Ba": "10 O (8 at 2.60 to 3.04 and 2 at 3.45 Å) and 2 Ti at 3.31 Å", "Ga": "4 O (2 at 1.85, 1 at 1.87 and 1 at 1.88 Å) [GaO₄, with angles of 96 to 141°]", "Ti": "4 O (2 at 1.79 and 2 at 1.81 Å) [TiO₄ tetrahedron, angles 106 to 116°]", "O1": "1 Ti at 1.79 Å, 1 Ga at 1.85 Å (Ti–O–Ga 151°) and 1 Ba at 2.60 Å", "O2": "1 Ti at 1.81 Å, 1 Ga at 1.87 Å (Ti–O–Ga 134°) and 2 Ba at 2.71 and 3.04 Å", "O3": "2 Ga at 1.85 and 1.88 Å (137° apart) and 2 Ba at 2.91 and 3.45 Å"}, "shortest_distances_of_other_pairs_Å": {"Ga–Ti": 3.38, "Ga–Ga": 3.46, "Ba–Ga": 3.63}, "lowest_mixture_of_other_formulas": [{"formula": "BaGa4O7", "space_group": "P6_3/m", "share_of_atoms": 0.6, "formation_energy_eV_per_atom": -2.316, "structure_is_by_analogy": true}, {"formula": "Ba4Ti13O30", "space_group": "Cmce", "share_of_atoms": 0.261, "formation_energy_eV_per_atom": -3.389, "structure_is_from": "the Materials Project"}, {"formula": "BaTiO3", "space_group": "R3m", "share_of_atoms": 0.139, "formation_energy_eV_per_atom": -3.408, "structure_is_from": "the Materials Project"}], "energy_above_that_mixture_meV_per_atom": 132}, "notes_on_the_results": {"notes": ["Through its 10 O, Ba shares edges with 4 Ba, 6 Ga and 3 Ti, and corners with 2 Ga. Through its 4 O, Ga shares edges with 3 Ba, and corners with 1 Ba, 2 Ga (Ga–O–Ga 137°) and 2 Ti. Through its 4 O, Ti shares edges with 3 Ba, and corners with 4 Ga.", "No moments survive from a start with parallel spins.", "The band gap is indirect, from the zone-boundary point k = (1, 0, 0) to Γ. The least direct gap lies at Γ. Here k is in the reciprocal axes of the conventional cell."]}, "run_times": {"relaxation_and_ground_state": ["The learned potential PET-MAD, first guess at the structure, which DFT may not use (20 atoms): 18 s on 4 vCPUs (AMD EPYC).", "r²SCAN single point (20 atoms, 32 k-points, spin-polarised): 20 s on 4 vCPUs (AMD EPYC).", "r²SCAN single point (20 atoms, 120 k-points): 12 s on 16 vCPUs (AMD EPYC).", "r²SCAN relaxation (20 atoms, 32 k-points, 5 steps): 13 s on 16 vCPUs (AMD EPYC).", "r²SCAN single point with band energies (20 atoms, 32 k-points, bands at 75 k-points): 12 s on 16 vCPUs (AMD EPYC).", "r²SCAN single point with band energies (20 atoms, 32 k-points, bands at 10 k-points): 17 s on 4 vCPUs (AMD EPYC).", "Together these used 14 vCPU-minutes."]}}